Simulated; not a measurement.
{"formula": "W3O7(PO4)", "space_group": "P2_12_12_1", "property": "surface energy and work function", "of": {"face": "(1 0 0)", "termination": "4 O (out of 6 O), with 2 O (out of 6 O) at 0.19 Å and O at 0.33 Å beneath it as cut"}, "method": {"name": "r²SCAN on a slab", "program": "dft", "known_error": "In our r²SCAN tests, work functions were 0.2 eV too low on average and up to 0.7 (37 faces of 16 crystals), and five elements' mean surface energies within 21% of measurement; compounds' are untested."}, "notes": ["The surface stress is rough: in our test on one face of a metal, it went from 0.8 to 1.9 N/m with the mesh and the thickness.", "The cut isn't flat, but goes round some atoms.", "The cut breaks 9.0 W–O (1.84 to 2.03 Å) bonds per nm², for the two new faces together.", "The slab's atoms weren't shaken in DFT, so any distortion that orders the orbitals at the face may have been missed. In our tests with a U on six faces whose ions have a choice of orbitals, shaking lowered two surface energies, by 12 and 23%.", "The slab is bare and stoichiometric. A learned potential (PET-OMat) chose its cut and starting positions, from which r²SCAN relaxed it, with its middle held. A reconstruction may have been missed, and no other thickness was tried.", "The values leave out spin–orbit coupling."], "caution": "Some of these results are doubtful; see the notes after them.", "values": {"surface_energy_J_per_m2": 1.43, "work_function_eV": null, "tensile_surface_stress_averaged_over_directions_N_per_m": 0.1, "outer_atoms_move_out_from_slab_middle_A": {"O": {"least": -0.25, "greatest": 0.2}}}, "structure": {"cell": {"a": 5.325, "b": 6.59, "c": 23.638}, "sites": [["W", "4a", 0.2434, 0.2422, 0.0966], ["W", "4a", 0.2453, 0.5842, 0.969], ["W", "4a", 0.2454, 0.9209, 0.8405], ["P", "4a", 0.2372, 0.8853, 0.2039], ["O", "4a", 0.0168, 0.0988, 0.8691], ["O", "4a", 0.012, 0.428, 0.1364], ["O", "4a", 0.014, 0.2774, 0.3036], ["O", "4a", 0.0157, 0.7641, 0.0026], ["O", "4a", 0.026, 0.5967, 0.431], ["O", "4a", 0.0265, 0.9308, 0.5637], ["O", "4a", 0.0421, 0.2522, 0.6895], ["O", "4a", 0.2382, 0.0533, 0.766], ["O", "4a", 0.2446, 0.0771, 0.1672], ["O", "4a", 0.2441, 0.4151, 0.0344], ["O", "4a", 0.2533, 0.2441, 0.4025]], "relaxed_in": "r²SCAN", "starting_structure": "a measured one from the Crystallography Open Database", "slab": {"atoms": 120, "thickness_A": 10.6, "surface_cell": {"a": 6.59, "b": 23.64, "gamma": 90.0}}}, "ground_state": {"method": "r²SCAN", "program": "dft", "energy_above_hull_meV_per_atom": 0, "magnetic_order": "none"}, "notes_on_the_results": {"notes": ["The crystal has next to no gap, but the slab has one of 0.22 eV, and its Fermi level is taken at the middle of that. So its levels are unreliable, and aren't given as values.", "In r²SCAN+U (U = 3 eV on W) the crystal is a metal. Here it's relaxed and cut without the U, which our slabs keep only for closed shells, or for magnets with a clear gap. The slab's d or f electrons may still have settled in other orbitals than the crystal's, which isn't checked directly.", "The remaining notes are on the crystal's structure and ground state.", "The ground state's Fermi level lies about 0.5 eV above a gap of about 1.6 eV, with 4 electrons between them for every 60 atoms."]}, "run_times": {"this_property": ["The learned potential PET-OMat, first guess at the structure, which DFT may not use (60 atoms): 24 s on 4 vCPUs (Intel Xeon).", "The learned potential PET-OMat, screening and relaxations of candidate slabs, 6 runs: from 9 s (at most 112 atoms) to 32 min (at most 200 atoms, 12 faces) on 16 vCPUs (Intel Xeon), summing to 48 min.", "r²SCAN relaxation in a fixed cell, 4 runs (cell with vacuum): from 1.9 min (60 atoms, 42 k-points, 9 steps) to 6.7 min (120 atoms, 14 k-points, 12 steps) on 16 vCPUs (AMD EPYC), summing to 15 min.", "r²SCAN single point, 7 runs: from 81 s (60 atoms, 99 k-points, cell with vacuum) to 4.3 min (60 atoms, 363 k-points) on 16 vCPUs, summing to 20 min.", "r²SCAN single point with band energies (120 atoms, 27 k-points, bands at 10 k-points, cell with vacuum): 4.4 min on 16 vCPUs (AMD EPYC).", "Together these used 23 vCPU-hours.", "These runs were for 4 cuts of its faces together."]}}